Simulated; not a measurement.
{"formula": "Ca2Ir2Sb", "space_group": "C2/c", "property": "orbital make-up of the electronic states", "method": {"name": "r²SCAN, with Löwdin's projections of the states", "program": "our DFT code", "known_error": "In our tests on 61 crystals, our DFT code and VASP agreed within 0.05 eV on a centre and 1 point on a share nine times in ten, but another choice of orbitals often changes a share by 10 to 60% of itself, and typically moves a centre by 0.1 eV, or by 0.3 for an early metal's d and 0.7 for a metal's p."}, "notes": ["Our DFT code projects the states on free atoms' orbitals, made orthogonal by Löwdin's method, and our own script averages over energy, so counts and shares are approximate.", "A shell's centre is the mean energy of the middle 80% of its filled states, over all its element's atoms, and its marks are the means around their 10% and 90% points. Its count includes its share of the bonds, so a formally empty shell has one too.", "Energies are from the Fermi level, and states are counted down to −12 eV, or −17 for Sb 5s and Sb 5p. A shell may have gaps between its marks, so its centre is a mean and needn't be a level. Weight in a distant band can pull a mark far out, and the centre too.", "Densities of states are of both spins, and are converged to about 5%, except beside narrow peaks and in dips. Those at the Fermi level are averaged over about 0.1 eV, so beside a steep edge they take in its tail.", "The rest of the states lies in shells that aren't named, such as most elements' outer s, or in no orbital, as between the atoms. Most metals' empty p shells aren't projected on, so their neighbours' counts and shares take in part of that weight.", "The empty d shell of Ca is projected on for the shares, and not for the counts.", "The d shell of Ca is wide enough to take in part of the neighbours' states, so its weight at the Fermi level can be too high.", "These states are calculated without spin–orbit coupling, which would split Ir 5d and Sb 5p."], "structure": {"cell": {"a": 9.922, "b": 5.708, "c": 7.969, "beta": 102.36}, "sites": [["Ca", "8f", 0.1472, 0.1429, 0.1474], ["Ir", "8f", 0.14, 0.3603, 0.4987], ["Sb", "4e", 0, 0.6273, 0.25]], "relaxed_in": "r²SCAN", "starting_structure": "a calculated one from the Alexandria database"}, "values": {"filled_shells": {"Ir 5d": {"electrons_per_atom": 8.4, "centre_eV": -2.44, "lower_mark_eV": -4.3, "upper_mark_eV": -0.9}, "Sb 5s": {"electrons_per_atom": 1.7, "centre_eV": -10.24, "lower_mark_eV": -11.0, "upper_mark_eV": -4.5}, "Sb 5p": {"electrons_per_atom": 3.8, "centre_eV": -3.97, "lower_mark_eV": -5.8, "upper_mark_eV": -1.0}}, "states_at_the_fermi_level_per_eV_per_atom": 0.41, "mean_states_per_eV_per_atom_in_ranges_from_the_fermi_level": {"−1.5 to 0 eV": 0.64, "−0.3 to 0 eV": 0.43, "0 to 0.3 eV": 0.31, "0 to 1.5 eV": 0.47}, "shares_at_the_fermi_level_percent": {"Ir 5d": 57, "Ca 3d": 14, "Sb 5p": 14, "Sb 5s": 2, "the rest": 14}, "states_at_the_fermi_level_per_eV_per_atom_of_its_element": {"Ca 3d": 0.14, "Ir 5d": 0.58, "Sb 5s": 0.035, "Sb 5p": 0.28}}, "ground_state": {"method": "r²SCAN", "program": "our DFT code", "energy_above_hull_meV_per_atom": 77, "magnetic_order": "none"}, "notes_on_the_results": {"notes": ["Within 1.5 eV of the Fermi level the density of states, per eV and atom and averaged over about 0.1 eV, is highest (0.98) at −1.40 eV. Within 1.5 eV of the Fermi level it is lowest (0.29) at +0.15 eV."]}, "run_times": {"this_property": ["Our DFT code, r²SCAN single point with density of states, 2 runs (10 atoms, 320 k-points, 1,764-point k-mesh for the density of states): 47 to 55 s each on 16 vCPUs (AMD EPYC).", "Of these, the runs added for the analysis of the shells (methods run: r²SCAN) used 15 vCPU-minutes.", "Of these, the runs added for the analysis of the Fermi level (methods run: r²SCAN) used 13 vCPU-minutes.", "A calculation may also rest on runs that weren't added for it."]}}